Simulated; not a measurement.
{"series": "Permittivity and gap: a (001) superlattice of anatase TiO₂ and another oxide, with 2 and 2 planes of cations in turn, stress-free", "what_changes": "that oxide", "about": "These values are gathered from the members' own records, and the series may have further members that aren't given here. A pair of members is compared in the methods that have both. The methods disagree on it if two put it in opposite orders, each by more than any stated margin, and it's otherwise too close to tell if one is within that margin. Signs are counted likewise. A percentage is null where the mean size is within the margin. Agreement between methods doesn't show that they're right.", "quantities": [{"quantity": "1000 over the static permittivity normal to the layers", "methods_and_checks": ["DFT in VASP at 0 K, in small ordered cells, from structures that the learned potential PET-MAD proposed. Each functional has its own relaxations. A ferroelectric cell's permittivity is that of one frozen domain. So a dopant or strain that makes it more polar can lower it here, and yet raise it at room temperature, by bringing the Curie point nearer. No such permittivity has a check against measurements. Of the checks against measurements that bear on such cells, r²SCAN+rVV10 passed 1 and missed 2, as the members' records say. None was of a superlattice."], "members": [{"member": "GeO₂", "r²SCAN+rVV10": 78.1, "PBEsol": 75.7, "LDA": 79.0}, {"member": "HfO₂", "r²SCAN+rVV10": 60.1, "PBEsol": 57.9, "LDA": 60.5}, {"member": "SiO₂", "r²SCAN+rVV10": 94.3, "PBEsol": 92.6, "LDA": 94.6}, {"member": "SnO₂", "r²SCAN+rVV10": 73.6, "PBEsol": 71.8, "LDA": 74.3}, {"member": "ZrO₂", "note": "Its own record lists a doubt.", "r²SCAN+rVV10": 55.0, "PBEsol": 52.7, "LDA": 56.2}], "agreement": {"margin": 0.8, "all methods": {"on_each_member's_sign": {"agree": 5, "disagree": 0}, "on_each_pair's_order": {"agree": 10, "disagree": 0}}, "PBEsol against r²SCAN+rVV10": {"on_each_member's_sign": {"agree": 5, "disagree": 0}, "on_each_pair's_order": {"agree": 10, "disagree": 0}, "mean_difference": -2.08, "mean_absolute_difference_as_percent_of_the_mean_size": 2.9, "mean_absolute_difference_in_changes_between_members_as_percent_of_their_mean_size": 2.0}, "LDA against r²SCAN+rVV10": {"on_each_member's_sign": {"agree": 5, "disagree": 0}, "on_each_pair's_order": {"agree": 10, "disagree": 0}, "mean_difference": 0.7, "mean_absolute_difference_as_percent_of_the_mean_size": 1.0, "mean_absolute_difference_in_changes_between_members_as_percent_of_their_mean_size": 2.4}}}, {"quantity": "1000 over the mean static permittivity", "methods_and_checks": ["DFT in VASP at 0 K, in small ordered cells, from structures that the learned potential PET-MAD proposed. Each functional has its own relaxations. A ferroelectric cell's permittivity is that of one frozen domain. So a dopant or strain that makes it more polar can lower it here, and yet raise it at room temperature, by bringing the Curie point nearer. No such permittivity has a check against measurements. Of the checks against measurements that bear on such cells, r²SCAN+rVV10 passed 1 and missed 2, as the members' records say. None was of a superlattice."], "members": [{"member": "GeO₂", "r²SCAN+rVV10": 50.2, "PBEsol": 48.4, "LDA": 55.4}, {"member": "HfO₂", "r²SCAN+rVV10": 35.1, "PBEsol": 32.6, "LDA": 35.1}, {"member": "SiO₂", "r²SCAN+rVV10": 70.3, "PBEsol": 69.0, "LDA": 73.1}, {"member": "SnO₂", "r²SCAN+rVV10": 19.7, "PBEsol": 15.5, "LDA": 24.6}, {"member": "ZrO₂", "note": "Its own record lists a doubt.", "r²SCAN+rVV10": 37.8, "PBEsol": 35.0, "LDA": 36.3}], "agreement": {"margin": 0.6, "all methods": {"on_each_member's_sign": {"agree": 5, "disagree": 0}, "on_each_pair's_order": {"agree": 10, "disagree": 0}}, "PBEsol against r²SCAN+rVV10": {"on_each_member's_sign": {"agree": 5, "disagree": 0}, "on_each_pair's_order": {"agree": 10, "disagree": 0}, "mean_difference": -2.52, "mean_absolute_difference_as_percent_of_the_mean_size": 5.9, "mean_absolute_difference_in_changes_between_members_as_percent_of_their_mean_size": 5.8}, "LDA against r²SCAN+rVV10": {"on_each_member's_sign": {"agree": 5, "disagree": 0}, "on_each_pair's_order": {"agree": 10, "disagree": 0}, "mean_difference": 2.28, "mean_absolute_difference_as_percent_of_the_mean_size": 6.8, "mean_absolute_difference_in_changes_between_members_as_percent_of_their_mean_size": 15.7}}}, {"quantity": "the permittivity between fields of ±1 MV/cm normal to the layers", "methods_and_checks": ["DFT in VASP at 0 K, in small ordered cells, from structures that the learned potential PET-MAD proposed. Each functional has its own relaxations. Of the checks against measurements that bear on such cells, r²SCAN+rVV10 passed none and missed 1, as the members' records say. None was of a superlattice."], "members": [{"member": "GeO₂", "r²SCAN+rVV10": 12.8, "PBEsol": 13.2, "LDA": 12.7}, {"member": "HfO₂", "r²SCAN+rVV10": 16.7, "PBEsol": 17.3, "LDA": 16.5}, {"member": "SiO₂", "r²SCAN+rVV10": 10.6, "PBEsol": 10.8, "LDA": 10.6}, {"member": "SnO₂", "r²SCAN+rVV10": 13.6, "PBEsol": 13.9, "LDA": 13.5}, {"member": "ZrO₂", "note": "Its own record lists a doubt.", "r²SCAN+rVV10": 18.2, "PBEsol": 18.9, "LDA": 17.8}], "agreement": {"margin": 0.5, "all methods": {"on_each_member's_sign": {"agree": 5, "disagree": 0}, "on_each_pair's_order": {"agree": 10, "disagree": 0}}, "PBEsol against r²SCAN+rVV10": {"on_each_member's_sign": {"agree": 5, "disagree": 0}, "on_each_pair's_order": {"agree": 10, "disagree": 0}, "mean_difference": 0.44, "mean_absolute_difference_as_percent_of_the_mean_size": 3.1, "mean_absolute_difference_in_changes_between_members_as_percent_of_their_mean_size": 6.8}, "LDA against r²SCAN+rVV10": {"on_each_member's_sign": {"agree": 5, "disagree": 0}, "on_each_pair's_order": {"agree": 10, "disagree": 0}, "mean_difference": -0.16, "mean_absolute_difference_as_percent_of_the_mean_size": 1.1, "mean_absolute_difference_in_changes_between_members_as_percent_of_their_mean_size": 4.7}}}, {"quantity": "the gap, in eV", "methods_and_checks": ["DFT in VASP at 0 K, in small ordered cells, from structures that the learned potential PET-MAD proposed. Each functional has its own relaxations, but for the hybrids and any G₀W₀, which are on the r²SCAN+rVV10 structures. Of the checks against measurements that bear on such cells, HSE06 passed 1 and missed none, as the members' records say. None was of a superlattice."], "members": [{"member": "GeO₂", "r²SCAN+rVV10": 2.52, "PBEsol": 2.2, "LDA": 2.33, "HSE06": 3.79, "dielectric-dependent hybrid": 3.93}, {"member": "HfO₂", "r²SCAN+rVV10": 2.91, "PBEsol": 2.55, "LDA": 2.46, "HSE06": 4.08, "dielectric-dependent hybrid": 4.32}, {"member": "SiO₂", "r²SCAN+rVV10": 2.59, "PBEsol": 2.22, "LDA": 2.19, "HSE06": 3.84, "dielectric-dependent hybrid": 4.15}, {"member": "SnO₂", "r²SCAN+rVV10": 2.51, "PBEsol": 2.13, "LDA": 2.11, "HSE06": 3.65, "dielectric-dependent hybrid": 3.84}, {"member": "ZrO₂", "note": "Its own record lists a doubt.", "r²SCAN+rVV10": 3.03, "PBEsol": 2.65, "LDA": 2.55, "HSE06": 4.21, "dielectric-dependent hybrid": 4.39}], "agreement": {"margin": 0.02, "all methods": {"on_each_member's_sign": {"agree": 5, "disagree": 0}, "on_each_pair's_order": {"agree": 8, "disagree": 1, "too_close_to_tell": 1}}, "PBEsol against r²SCAN+rVV10": {"on_each_member's_sign": {"agree": 5, "disagree": 0}, "on_each_pair's_order": {"agree": 8, "disagree": 0, "too_close_to_tell": 2}, "mean_difference": -0.362, "mean_absolute_difference_as_percent_of_the_mean_size": 13.3, "mean_absolute_difference_in_changes_between_members_as_percent_of_their_mean_size": 9.8}, "LDA against r²SCAN+rVV10": {"on_each_member's_sign": {"agree": 5, "disagree": 0}, "on_each_pair's_order": {"agree": 8, "disagree": 1, "too_close_to_tell": 1}, "mean_difference": -0.384, "mean_absolute_difference_as_percent_of_the_mean_size": 14.2, "mean_absolute_difference_in_changes_between_members_as_percent_of_their_mean_size": 44.1}, "HSE06 against r²SCAN+rVV10": {"on_each_member's_sign": {"agree": 5, "disagree": 0}, "on_each_pair's_order": {"agree": 9, "disagree": 0, "too_close_to_tell": 1}, "mean_difference": 1.2, "mean_absolute_difference_as_percent_of_the_mean_size": 44.3, "mean_absolute_difference_in_changes_between_members_as_percent_of_their_mean_size": 23.8}, "dielectric-dependent hybrid against r²SCAN+rVV10": {"on_each_member's_sign": {"agree": 5, "disagree": 0}, "on_each_pair's_order": {"agree": 9, "disagree": 0, "too_close_to_tell": 1}, "mean_difference": 1.41, "mean_absolute_difference_as_percent_of_the_mean_size": 52.1, "mean_absolute_difference_in_changes_between_members_as_percent_of_their_mean_size": 35.7}}}]}